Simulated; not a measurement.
{"formula": "Co5NiAl6", "space_group": "Cmmm", "property": "orbital make-up of the electronic states", "method": {"name": "r²SCAN, with Löwdin's projections of the states", "program": "our DFT code", "known_error": "In our tests on 61 crystals, our DFT code and VASP agreed within 0.05 eV on a centre and 1 point on a share nine times in ten, but another choice of orbitals often changes a share by 10 to 60% of itself, and typically moves a centre by 0.1 eV, or by 0.3 for an early metal's d and 0.7 for a metal's p."}, "notes": ["Our DFT code projects the states on free atoms' orbitals, made orthogonal by Löwdin's method, and our own script averages over energy, so counts and shares are approximate.", "A shell's centre is the mean energy of the middle 80% of its filled states, over all its element's atoms, and its marks are the means around their 10% and 90% points. Its count includes its share of the bonds, so a formally empty shell has one too.", "Energies are from the Fermi level, and states are counted down to −12 eV, or −17 for Al 3p. A shell may have gaps between its marks, so its centre is a mean and needn't be a level. Weight in a distant band can pull a mark far out, and the centre too.", "Densities of states are of both spins, and are converged to about 5%, except beside narrow peaks and in dips. Those at the Fermi level are averaged over about 0.1 eV, so beside a steep edge they take in its tail.", "The rest of the states lies in shells that aren't named, such as most elements' outer s, or in no orbital, as between the atoms. Most metals' empty p shells aren't projected on, so their neighbours' counts and shares take in part of that weight.", "The remaining notes are on the crystal's structure and ground state.", "r²SCAN puts the magnetic metals Cr, Fe and Co too low in energy beside many of their compounds, so one that has been made can seem unstable, most of all where that element is among its competing phases.", "r²SCAN can give a metal moments that are too large, or that the real one lacks, and can choose the wrong order."], "values": {"filled_shells": {"Co 3d": {"electrons_per_atom": 8.1, "centre_eV": -2.04, "lower_mark_eV": -4.0, "upper_mark_eV": -1.0}, "Ni 3d": {"electrons_per_atom": 8.9, "centre_eV": -2.6, "lower_mark_eV": -4.2, "upper_mark_eV": -1.5}, "Al 3p": {"electrons_per_atom": 2.3, "centre_eV": -4.43, "lower_mark_eV": -8.4, "upper_mark_eV": -1.5}}, "states_at_the_fermi_level_per_eV_per_atom": 0.23, "mean_states_per_eV_per_atom_in_ranges_from_the_fermi_level": {"−1.5 to 0 eV": 0.9, "−0.3 to 0 eV": 0.25, "0 to 0.3 eV": 0.24, "0 to 1.5 eV": 0.42}, "shares_at_the_fermi_level_percent": {"Co 3d": 55, "Al 3p": 25, "Ni 3d": 7, "the rest": 13}, "states_at_the_fermi_level_per_eV_per_atom_of_its_element": {"Co 3d": 0.31, "Ni 3d": 0.2, "Al 3p": 0.12}}, "structure": {"cell": {"a": 4.046, "b": 12.139, "c": 5.62}, "sites": [["Co", "2a", 0, 0, 0], ["Co", "4i", 0, 0.3339, 0], ["Co", "4j", 0, 0.3351, 0.5], ["Ni", "2d", 0, 0, 0.5], ["Al", "4l", 0, 0.5, 0.2459], ["Al", "8n", 0, 0.1681, 0.2477]], "relaxed_in": "r²SCAN", "starting_structure": "a calculated one from the Alexandria database"}, "ground_state": {"method": "r²SCAN", "program": "our DFT code", "energy_above_hull_meV_per_atom": 1, "magnetic_order": "ferrimagnetic"}, "notes_on_the_results": {"notes": ["Within 1.5 eV of the Fermi level the density of states, per eV and atom and averaged over about 0.1 eV, is highest (2.03) at the lower end of that range. Within 1.5 eV of the Fermi level it is lowest (0.23) at +0.05 eV."]}, "run_times": {"this_property": ["Our DFT code, r²SCAN single point with density of states (12 atoms, 567 k-points, 3,468-point k-mesh for the density of states, spin-polarised): 88 s on 16 vCPUs (AMD EPYC)."]}}